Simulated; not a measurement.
{"reaction": "WOCl4 + H2O → WOCl3(OH) + HCl", "what": "Exchange of Cl in tetrachlorooxotungsten with H2O, in the gas", "ligands": {"OH": "hydroxo"}, "about": "Each species is calculated as one uncharged molecule in vacuum, in its lowest form found, whatever its form in a real solid, liquid or vapour. Molecules are chosen to fill series, and some have never been made.", "series": ["Exchange of Cl in WOCl4 with a co-reactant, in the gas"], "method": {"program": "The DFT code, in Gaussian basis sets, with all electrons and scalar relativity (X2C).", "structures": "Shapes, conformers and spins were searched with the learned potential OrbMol-v2. The lowest few of each spin were then relaxed in PBE0-D3(BJ), which also gave the harmonic vibrations. That used x2c-TZVPPall on C and H, and the energies' basis on other atoms.", "energies": "Single points on those structures, each with a search for lower electronic states, in x2c-TZVPPall (quadruple zeta from K on) with added diffuse functions, and with no counterpoise correction. Open shells are unrestricted, and so is a singlet where that lowers it. Each species has the spin that is lowest in ωB97M-V, which is the main method. ωB97M(2) is a double hybrid.", "CCSD(T)": "On restricted Hartree–Fock orbitals, in x2c-TZVPPall, plus MP2's change on going to x2c-QZVPPall with added diffuse functions. Hf to Hg instead have cc-pwCVTZ-PP and cc-pwCVQZ-PP, with core potentials. The valence is correlated, with any shells just under it, and the rest is frozen. It isn't extrapolated to a complete basis.", "thermal_terms": "An ideal gas at 1 bar, of rigid rotors with PBE0-D3(BJ)'s unscaled harmonic vibrations. The entropy of modes under about 100 cm⁻¹ is damped by Grimme's formula. Only one conformer counts, so entropies and free energies of floppy molecules are rough. All the methods share these terms, and the spin–orbit shift.", "charges_and_bond_orders": "Intrinsic charges and spin populations come from the DFT code's own form of intrinsic atomic orbitals, and bond orders are Wiberg–Mayer indices in similar orbitals.", "spin_orbit_coupling": "Its shift is that of self-consistent two-component PBE0, in a triple-zeta basis with spin–orbit core potentials on heavy atoms. A light degenerate radical has its first-order lowering instead, and a free F, Cl or Br atom has its hydride's shift plus that lowering (an atom's from the DFT code's built-in PBE atom)."}, "check_against_measurements": "This reaction counts as unchecked, as the check had too few cases like it. On 30 measured exchange enthalpies (nearly all the mean, per ligand, of replacing all of a centre's halides, methyls or hydrides with HF or water), ωB97M-V is off by a mean of 5 kJ/mol (11%), and passes the marks that were set beforehand.", "check_of_the_search": "Of 139 random reactions that were searched again, with 2.5 times the effort and other random starts, 0 of 263 species and 2 of 32 saddles came out over 4 kJ/mol lower. The largest fall in a barrier was 41 kJ/mol (13%). The reaction enthalpies moved by a mean of 0.1 kJ/mol (0.04%). That leaves out 1 whose repeat hadn't ended.", "products_less_reactants": {"enthalpy_at_298_K_kJ_per_mol": {"ωB97M-V": -2.7, "PBE0-D3(BJ)": 5.8, "r²SCAN-D4": 0.4, "ωB97M(2)": 0.6, "CCSD(T)": 0.0}, "agreement": "The 5 values leave its sign open, as at least one is within 4 kJ/mol of zero. They span 9 kJ/mol.", "its_parts_kJ_per_mol": {"ωB97M-V electronic energy": 5.0, "spin–orbit shift": 0.2, "PBE0-D3(BJ) zero-point energy": -7.5, "heating to 298 K": -0.5}, "PBE0-D3(BJ)_entropy_at_298_K_J_per_mol_K": 10, "ωB97M-V_Gibbs_energy_at_1_bar_kJ_per_mol": {"298 K": -6, "500 K": -7, "700 K": -9}, "D3(BJ)_dispersion's_part_of_PBE0's_value_kJ_per_mol": 2.6}, "barrier": {"path": "One step, in the reactant's spin, in which one molecule of the co-reactant binds to the centre, and passes a hydrogen to the leaving ligand's donor atom. No other mechanism was searched, and one may be faster. Any complex of the two reactants isn't calculated here. Where a Lewis acid meets a base such as NH3 or H2O, the barrier from their complex can be higher by 100 kJ/mol or more.", "search": "It's the lowest found in 16 tries with the learned potential OrbMol-v2, refined in PBE0-D3(BJ). It was followed downhill to both sides in PBE0-D3(BJ) too.", "check_against_measurements": "This kind of step is unchecked, as the check had no such case. A check on 9 measured activation energies (of β-hydride elimination from alkyls of B, Al and Ga, and of the decay of SiH4, Si2H6 and GeH4) missed its marks, as only 5 gave a saddle in PBE0. With ωB97M-V added for such saddles, 9 of the same cases give one, and ωB97M-V is off by a mean of 10 kJ/mol (6.3%), and most on Si2H6, whose saddle lies under its products. Its changes between like molecules are 83% off, and too few are clear for a verdict.", "from_the_separate_reactants_to_the_saddle_without_tunnelling": {"enthalpy_at_298_K_kJ_per_mol": {"ωB97M-V": 17.2, "PBE0-D3(BJ)": 16.5, "r²SCAN-D4": 7.5, "ωB97M(2)": 16.2, "CCSD(T)": 18.5}, "agreement": "The 5 values agree on its sign. They span 11 kJ/mol, or 64% of ωB97M-V's.", "its_parts_kJ_per_mol": {"ωB97M-V electronic energy": 26.4, "spin–orbit shift": 0.5, "PBE0-D3(BJ) zero-point energy": -4.0, "heating to 298 K": -5.8}, "PBE0-D3(BJ)_entropy_at_298_K_J_per_mol_K": -144, "ωB97M-V_Gibbs_energy_at_1_bar_kJ_per_mol": {"298 K": 60, "500 K": 89, "700 K": 118}, "D3(BJ)_dispersion's_part_of_PBE0's_value_kJ_per_mol": -10.1}, "saddle_in_PBE0-D3(BJ)": {"imaginary_wavenumber_cm⁻¹": 686, "breaking": [{"bond": "O–H", "length_Å": 1.293, "order": 0.34}, {"bond": "W–Cl", "length_Å": 2.844, "order": 0.2}], "forming": [{"bond": "Cl–H", "length_Å": 1.486, "order": 0.55}, {"bond": "W–O", "length_Å": 2.039, "order": 0.56}], "moving_hydrogen's_intrinsic_charge_e": 0.29, "centre's_intrinsic_charge_e": 1.63, "atoms_Å": "W 0.000 0.000 0.000; O -0.438 -1.531 0.487; Cl -1.888 0.440 -1.243; Cl 1.228 -0.371 -1.842; Cl 1.791 0.285 1.359; Cl 0.406 2.789 -0.375; O -0.913 1.218 1.357; H -0.411 2.233 0.734; H -1.872 1.240 1.281"}}, "rates": {"method": "Transition-state theory for this one path, with no tunnelling or recrossing, for a free precursor molecule in 100 Pa of the co-reactant. It's capped where the step or its reverse would outrun the collisions of hard spheres 5 Å across. Where the two bind by over about 90 kJ/mol, most of the precursor can be held as their complex, and reacts more slowly than this. It's the forward rate alone, in the high-pressure limit, so a small molecule at a reactor's pressure can be far slower, and a surface far faster. The rates aren't checked against measurements, and an error of 10 kJ/mol changes one 8-fold at 300 °C. The methods share their entropies, whose error can be tenfold too, and isn't in the spread.", "200 °C": {"log10_of_the_rate_per_s": {"ωB97M-V": 0.6, "PBE0-D3(BJ)": 0.6, "r²SCAN-D4": 1.6, "ωB97M(2)": 0.7, "CCSD(T)": 0.4}, "spread_across_methods_in_powers_of_ten": 1.2, "in_ωB97M-V": {"set_by": "the saddle", "ΔH_kJ_per_mol": 17, "log10_of_the_prefactor_of_exp(−ΔH/RT)_per_s": 2.4}}, "300 °C": {"log10_of_the_rate_per_s": {"ωB97M-V": 1.0, "PBE0-D3(BJ)": 1.0, "r²SCAN-D4": 1.8, "ωB97M(2)": 1.0, "CCSD(T)": 0.8}, "spread_across_methods_in_powers_of_ten": 1.0, "in_ωB97M-V": {"set_by": "the saddle", "ΔH_kJ_per_mol": 18, "log10_of_the_prefactor_of_exp(−ΔH/RT)_per_s": 2.6}}, "400 °C": {"log10_of_the_rate_per_s": {"ωB97M-V": 1.3, "PBE0-D3(BJ)": 1.3, "r²SCAN-D4": 2.0, "ωB97M(2)": 1.3, "CCSD(T)": 1.2}, "spread_across_methods_in_powers_of_ten": 0.9, "in_ωB97M-V": {"set_by": "the saddle", "ΔH_kJ_per_mol": 19, "log10_of_the_prefactor_of_exp(−ΔH/RT)_per_s": 2.7}}}, "species": [{"species": "WOCl4", "name": "tetrachlorooxotungsten", "formula": "Cl4OW", "spin": "singlet", "starts_relaxed": {"by the learned potential": 16, "by DFT, until clearly higher": 3}, "in_PBE0-D3(BJ)": {"bonds_to_the_centre": [{"ligand": "O", "count": 1, "distances_Å": {"W–O": 1.662}, "bond_order": 1.98, "relaxed_force_constant_N_per_m": 1019, "ligand's_intrinsic_charge_e": -0.4}, {"ligand": "Cl", "count": 4, "distances_Å": {"W–Cl": 2.281}, "bond_order": 0.89, "relaxed_force_constant_N_per_m": 235, "ligand's_intrinsic_charge_e": -0.28}], "angles_degrees": {"Cl–W–Cl": [87, 152], "Cl–W–O": [104]}, "centre's_charge_e": {"intrinsic": 1.54, "Bader": 2.67}, "dipole_moment_D": 0.58, "highest_filled_level_eV": -8.94, "orbital_gap_eV": 4.01, "zero_point_energy_kJ_per_mol": 23.2, "entropy_at_298_K_J_per_mol_K": 383, "strongest_harmonic_infrared_bands_[cm⁻¹,km/mol]": [[154, 31], [264, 3], [391, 299], [411, 6], [1092, 89]], "atoms_Å": "W 0.000 0.000 0.000; O -0.677 -0.722 1.335; Cl -1.793 0.533 -1.306; Cl 0.365 -1.734 -1.436; Cl 2.242 -0.050 0.422; Cl 0.086 2.213 0.551"}}, {"species": "H2O", "name": "water", "formula": "H2O", "smiles": "O", "spin": "singlet"}, {"species": "WOCl3(OH)", "name": "trichloro(hydroxo)oxotungsten", "formula": "HCl3O2W", "spin": "singlet", "starts_relaxed": {"by the learned potential": 24, "by DFT, until clearly higher": 3}, "in_PBE0-D3(BJ)": {"bonds_to_the_centre": [{"ligand": "O", "count": 1, "distances_Å": {"W–O": 1.665}, "bond_order": 1.96, "relaxed_force_constant_N_per_m": 1006, "ligand's_intrinsic_charge_e": -0.43}, {"ligand": "Cl", "count": 2, "distances_Å": {"W–Cl": 2.302}, "bond_order": 0.82, "relaxed_force_constant_N_per_m": 135, "ligand's_intrinsic_charge_e": -0.34}, {"ligand": "Cl", "count": 1, "distances_Å": {"W–Cl": 2.292}, "bond_order": 0.88, "relaxed_force_constant_N_per_m": 234, "ligand's_intrinsic_charge_e": -0.32}, {"ligand": "OH", "count": 1, "distances_Å": {"W–O": 1.862}, "bond_order": 1.0, "relaxed_force_constant_N_per_m": 411, "ligand's_intrinsic_charge_e": -0.26}], "angles_degrees": {"Cl–W–Cl": [85, 86, 144], "Cl–W–O": [87, 88, 102, 107, 108, 157], "O–W–O": [101]}, "centre's_charge_e": {"intrinsic": 1.68, "Bader": 2.79}, "dipole_moment_D": 2.63, "highest_filled_level_eV": -8.79, "orbital_gap_eV": 4.61, "zero_point_energy_kJ_per_mol": 54.5, "entropy_at_298_K_J_per_mol_K": 395, "strongest_harmonic_infrared_bands_[cm⁻¹,km/mol]": [[389, 152], [406, 137], [600, 226], [1089, 105], [3891, 250]], "atoms_Å": "W 0.000 0.000 0.000; O -1.277 -0.728 -0.781; Cl 1.920 -0.466 -1.181; Cl 0.082 2.045 -1.031; Cl -0.851 1.117 1.813; O 0.519 -1.358 1.164; H 1.282 -1.387 1.746"}}, {"species": "HCl", "name": "hydrogen chloride", "formula": "HCl", "smiles": "Cl", "spin": "singlet"}], "run_times": ["search over shapes, conformers and spins, with the learned potential OrbMol-v2, 4 runs (2 to 7 atoms): 9 to 37 s each on 4 vCPUs (AMD EPYC).", "PBE0-D3(BJ) relaxations and vibrations, in the DFT code, 4 runs (2 to 7 atoms): 4 to 721 s each on 4 vCPUs (AMD EPYC).", "single points in four functionals, with PBE0's charges and bond orders, in the DFT code, 4 runs (2 to 7 atoms): 8 to 96 s each on 4 vCPUs (AMD EPYC).", "PBE0 single points without and with spin–orbit coupling, in the DFT code, 5 runs (2 to 9 atoms): 3 to 12 s each on 4 vCPUs (AMD EPYC).", "CCSD(T) in a triple-zeta basis, and MP2 in a quadruple-zeta one, in the DFT code, 3 runs (6 to 9 atoms): 43 to 129 s each on 16 vCPUs (AMD EPYC).", "CCSD(T) in a triple-zeta basis, and MP2 in a quadruple-zeta one, in the DFT code, 2 runs (2 to 3 atoms): 3 s each on 4 vCPUs (AMD EPYC).", "search for the saddle point, with the learned potential OrbMol-v2 (9 atoms): 83 s on 4 vCPUs (AMD EPYC).", "PBE0-D3(BJ) saddle search and vibrations, in the DFT code (9 atoms): 433 s on 8 vCPUs (AMD EPYC).", "single points in four functionals, with PBE0's charges and bond orders, in the DFT code (9 atoms): 59 s on 8 vCPUs (AMD EPYC)."]}